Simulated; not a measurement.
{"formula": "Ag2GaAlO4", "space_group": "P-3m1", "property": "effective masses", "method": {"name": "r²SCAN without spin–orbit coupling or phonons, as the bare bands' conductivity masses, averaged over each edge's carriers at 300 K", "program": "The DFT code and BoltzTraP2 26.3.1", "known_error": "In our tests against HSE06 with spin–orbit coupling, r²SCAN's mean masses were 8% off for the electrons of 12 semiconductors and 13% off for the holes of nine, which were mostly too light."}, "notes": ["A carrier's mass is the harmonic mean over directions.", "The distance to the next band is the least at one k-point, among the states within 0.1 eV of the edge.", "The remaining notes are on the crystal's structure and ground state.", "r²SCAN puts Cu's and Ag's filled d levels too high, so such a compound's gap is typically 0.8 to 1.5 eV too narrow, and can close."], "structure": {"cell": {"a": 2.931, "c": 12.348}, "sites": [["Ag", "2d", "1/3", "2/3", 0.253], ["Ga", "1a", 0, 0, 0], ["Al", "1b", 0, 0, 0.5], ["O", "2d", "1/3", "2/3", 0.0827], ["O", "2d", "1/3", "2/3", 0.4238]], "relaxed_in": "r²SCAN", "starting_structure": "a calculated one from the Open Quantum Materials Database"}, "values": {"electron_mass_mₑ": 0.43, "electron_masses_by_direction_mₑ": {"in the ab plane": 0.63, "along c": 0.27}, "electron_density_of_states_mass_mₑ": 0.46, "effective_density_of_conduction_states_at_300_K_per_cm3": 7.8e+18, "conduction_bottom_at": "Γ", "distance_to_the_next_conduction_band_eV": 1.72, "hole_mass_mₑ": 2.1, "hole_masses_by_direction_mₑ": {"in the ab plane": 1.8, "along c": 3.2}, "hole_density_of_states_mass_mₑ": 12, "effective_density_of_valence_states_at_300_K_per_cm3": 1.1e+21, "valence_top_at": "M", "distance_to_the_next_valence_band_eV": 0.0}, "ground_state": {"method": "r²SCAN", "program": "dft", "energy_above_hull_meV_per_atom": 8, "magnetic_order": "none"}, "run_times": {"this_property": ["r²SCAN single point with band energies, 4 runs (8 atoms, 128 k-points): from 2 s (bands at 1 k-point) to 10 s (bands at 255 k-points) on 4 vCPUs, summing to 30 s.", "r²SCAN single point with band energies, 2 runs (8 atoms, 128 k-points, bands at 320 k-points): 3 s each on 16 vCPUs (AMD EPYC).", "BoltzTraP2, band interpolation and Boltzmann transport (8 atoms, 3 bands, 586 irreducible k-points): 11 s on 4 vCPUs (Intel Xeon).", "Together these used 4.3 vCPU-minutes."]}}